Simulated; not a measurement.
{"formula": "Ba2CuTaS6", "space_group": "P-3m1", "property": "Bader charges", "method": {"name": "r²SCAN, with Bader's analysis of the density", "program": "our DFT code", "known_error": "In our tests on over 100 crystals, our DFT code's and VASP's mean charges of an element differed by 0.01 e in the median, and by about 0.3 e at most, in perchlorates, where our DFT code's match a calculation with all the electrons."}, "notes": ["A Bader charge is not an oxidation state: in a salt it's usually smaller, and in an alloy it also counts how the atoms share the space.", "Our own script averages the atoms' charges, and gives any maximum of the density on a bond between two like atoms of a non-metal or metalloid to those atoms.", "Electrons between the atoms, as in an electride, count as an atom's unless the density has a maximum there.", "The values leave out spin–orbit coupling."], "caution": "The crystal's structure or ground state is in some doubt; see the notes after the results.", "structure": {"cell": {"a": 6.728, "c": 5.801}, "sites": [["Ba", "2d", "1/3", "2/3", 0.2291], ["Cu", "1a", 0, 0, 0], ["Ta", "1b", 0, 0, 0.5], ["S", "6i", 0.1673, 0.8327, 0.7537]], "relaxed_in": "r²SCAN", "starting_structure": "a calculated one from the Alexandria database"}, "values": {"mean_charges_e": {"Ba": 1.55, "Cu": 0.73, "Ta": 2.21, "S": -1.01}, "mean_basin_volumes_Å3": {"Ba": 26.0, "Cu": 10.0, "Ta": 11.5, "S": 25.6}}, "ground_state": {"method": "r²SCAN", "program": "our DFT code", "energy_above_hull_meV_per_atom": 85, "magnetic_order": "antiferromagnetic"}, "repeats": [{"of": "Bader's analysis", "report": ["The program critic2 divided VASP's r²SCAN density of our DFT code's structure among the atoms by Bader's method.", "Bader charges, in e, as each element's mean: Ba +1.55, Cu +0.71, Ta +2.15 and S −0.99."]}], "notes_on_the_results": {"notes": ["The remaining notes are on the crystal's structure and ground state.", "Only some starts reach its moments, and DFT often gives such a metal moments that the real one lacks, so this one's may not be real.", "Relaxing the crystal in its magnetic order failed or led to another order, so its structure is not its own minimum."]}, "run_times": {"this_property": ["Our DFT code, r²SCAN single point with Bader charges (20 atoms, 180 k-points, spin-polarised): 1.8 min on 16 vCPUs (AMD EPYC)."]}}